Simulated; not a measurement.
{"formula": "HfNbGe", "space_group": "I4/mmm", "property": "electric field gradients and quadrupole couplings", "method": {"name": "r²SCAN", "program": "dft", "known_error": "In our tests on 74 crystals, 83 quadrupole couplings of various elements lay typically 10% from the measured ones, and within 25% four times in five, though small ones can be far off."}, "notes": ["The gradients are for atoms at rest. Vzz is the tensor's principal value of largest size. A coupling is the size of eQVzz/h, for the isotope's tabulated quadrupole moment Q (Stone, IAEA, INDC(NDS)-0833, 2021).", "Spin–orbit coupling is left out, which can move the gradients at and beside Hf. In our tests it moved some heavy elements' by next to nothing, and Bi's in Bi₂Se₃ by over half."], "caution": "Some of these results are doubtful; see the notes after them.", "values": {"sites": {"Hf": {"Vzz_1e21_V_per_m2": -16.5, "asymmetry": 0.0, "isotope": "177Hf", "quadrupole_coupling_size_MHz": 1346, "highest_NQR_line_MHz": 288}, "Nb": {"Vzz_1e21_V_per_m2": 2.89, "asymmetry": 0.71, "Vzz_axis": "at right angles to c", "isotope": "93Nb", "quadrupole_coupling_size_MHz": 22.4, "highest_NQR_line_MHz": 3.57}, "Ge": {"Vzz_1e21_V_per_m2": -1.63, "asymmetry": 0.0, "isotope": "73Ge", "quadrupole_coupling_size_MHz": 7.75, "highest_NQR_line_MHz": 1.29}}}, "structure": {"cell": {"a": 3.847, "c": 14.782}, "sites": [["Hf", "4e", 0, 0, 0.1768], ["Nb", "4c", 0, 0.5, 0], ["Ge", "4e", 0, 0, 0.3636]], "relaxed_in": "r²SCAN", "starting_structure": "a calculated one, made by putting other elements into a structure from the Materials Project or the Crystallography Open Database and relaxing it with the learned potential PET-OMat"}, "ground_state": {"method": "r²SCAN", "program": "dft", "energy_above_hull_meV_per_atom": 7, "magnetic_order": "none"}, "notes_on_the_results": {"notes": ["By Löwdin's projections, Nb's d orbitals hold 4.37 electrons, and dxy + dx²−y² − (dxz + dyz)/2 − dz² is −0.01, with z along the axis of Vzz. These counts move charge from anions to cations, so they compare only between sites with like neighbours, and to about 0.03 electron. A positive imbalance makes Vzz more positive, but uneven p orbitals, which aren't counted, often outweigh it.", "At Hf and Ge, a coarser mesh of k-points may change the gradient by up to a quarter, or by 0.04 × 10²¹ V/m² where it is small.", "The remaining notes are on the crystal's structure and ground state.", "The crystal lies 7 meV per atom above another structure of this formula, one built by analogy with a form of ZrMnGe, in space group Pnma."]}, "run_times": {"this_property": ["r²SCAN single point with electric field gradients (6 atoms, 3,888 k-points): 17 s on 16 vCPUs (AMD EPYC).", "r²SCAN single point with electric field gradients (6 atoms, 1,728 k-points): 24 s on 4 vCPUs (AMD EPYC).", "r²SCAN single point (6 atoms, 800 k-points): 17 s on 4 vCPUs (AMD EPYC).", "Together these used 7.3 vCPU-minutes."]}}